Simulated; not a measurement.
{"step": "BHBr* → BH* + Br*", "face": "Mo(321)", "about": "Part of a network of reactions for the thermal atomic layer deposition of Mo on itself. The slab was cut from the crystal at rev-vdW-DF2's lattice (a = 3.149 Å), and is 8.2 Å thick, with its lowest 45% of atoms held. It has narrow (110) terraces, between close-packed steps. In rev-vdW-DF2's tests of this slab with Cl, CO and an adatom, a finer k-mesh than the energies' moved an energy of adsorption by up to 0.02 eV (0.9%), a wider cell (where the site was the same) by 0.010 eV (0.5%), and more held layers by 0.007 eV (0.4%), where the percentages are of those energies' mean size.", "method": "Plane-wave PAW DFT in our DFT code. rev-vdW-DF2 made the structures and vibrations, from starts that learned potentials proposed, and r²SCAN+rVV10, optB88-vdW and RPBE are single points on those structures. optB88-vdW is close kin to rev-vdW-DF2, so their agreement shows little, and RPBE has no dispersion, so it binds large fragments too weakly. A star marks what is adsorbed. Each fragment is alone in its cell on a clean face, where a film that grows is crowded and rough. Energies are electronic, with no zero-point energy unless they say so. The slab is Mo66, with its lowest 30 atoms held, in a cell of 1.11 nm² by 22.5 Å, with a dipole correction. Its k-mesh is 2×2 shifted for structures and 3×3 for energies, which are extrapolated from a Gaussian smearing of 0.2 eV. Each energy had a search for lower electronic states. rev-vdW-DF2's also tested for a magnet, and the other methods have spin only where it found one. Wavenumbers are with the slab held still, so by the reduced mass the stretch of a bond to one of its atoms is too low, by up to about half where that atom is much the lighter. Reactants and products are each at their lowest found, and apart, from runs that aren't among those timed here. Atoms count as bonded within 1.22 times the sum of their covalent radii plus 0.1 Å, and hollows of different stacking aren't told apart.", "search": "The learned potential PET-MAD began 18 scans and 40 guesses with the bonds half made, and refined the lowest, which it also tried at 24 other places. Another learned potential climbed from 32 copies of the lowest tops. DFT tried 1 of the lowest paths, and a lower one may exist. Moves between sites and conformers are taken to be faster than the step. One calculator jumped between all these structures, which is the likely cause of any warning on its trajectory's energy.", "known_errors": ["Against 15 barriers of small molecules on Ru, Rh, Ir and NiAl, derived from measurements (three are those of functionals that match molecular beams, one of them RPBE), the mean absolute error was 0.41 eV (46% of the mean size) in rev-vdW-DF2, 0.50 (55%) in r²SCAN+rVV10, 0.35 (39%) in optB88-vdW and 0.16 (18%) in RPBE. On average rev-vdW-DF2 put the 7 from the gas 0.56 eV (77%) too low, the 5 splittings on the surface 0.29 eV (31%) too low and the 3 recombinations 0.28 eV (22%) too high. In rev-vdW-DF2, 29 differences between them of over 0.2 eV (0.87 on average) were 58% off, and 86% had the right sign. So rev-vdW-DF2 missed our pass mark (0.2 eV and 25%, with differences under 50% off and 85% right in sign). RPBE met it. Trends between faces are barely tested. No measured case had a halogen, a precursor or a large ligand, or was on Mo or a silicide.", "A random 162 steps were searched again on PET-MAD alone, about three times as hard and from another seed. In rev-vdW-DF2 its top was over 0.1 eV lower (about 14% of a typical barrier) in 24, and that much higher in 11. Only 10 of the lower ones were converged saddles that lead to the products, and those were at most 0.5 eV lower.", "As a test of the program alone, VASP made r²SCAN+rVV10 single points on the same structures for 1099 steps of smaller fragments without spin. Its barriers differed from our DFT code's by a mean 0.004 eV (0.6% of their mean size), and by at most 0.03."], "outcome": "The top is a saddle that was converged on DFT's forces, with a negative curvature along its mode. DFT relaxations from its two sides gave the structures before and after it. Those could stop at 0.05 eV/Å, so either may be a shelf and no true minimum.", "top_above_the_reactants_eV": {"rev-vdW-DF2": 0.1, "r²SCAN+rVV10": 0.03, "optB88-vdW": 0.11, "RPBE": 0.0, "range": "0.11 eV, of values near zero (0.08 eV without RPBE)"}, "reaction_energy_eV": {"rev-vdW-DF2": -1.68, "r²SCAN+rVV10": -1.88, "optB88-vdW": -1.69, "RPBE": -1.84, "range": "0.20 eV, 11% of their mean size (0.20 eV without RPBE)", "signs": "agree"}, "rates": {"about": "By transition-state theory, at kT/h over the highest in free energy of the top and the two sides, with no tunnelling, diffusion or count of equivalent paths. Where two fragments meet, a constant is per site, and is to be multiplied by both coverages. The adsorbate's atoms vibrate harmonically on a rigid slab, with imaginary modes and those under 50 cm⁻¹ raised to that, which understates the entropy of what is loosely bound.", "°C": [200, 300, 400], "forward": {"rev-vdW-DF2_zero_point_change_to_the_top_eV": -0.02, "rev-vdW-DF2_prefactor_over_the_top_at_300_°C_per_s": "2.5e+12", "log10_rate_constant_per_s": {"rev-vdW-DF2": [11.5, 11.6, 11.8], "r²SCAN+rVV10": [12.2, 12.3, 12.3], "optB88-vdW": [11.4, 11.6, 11.8], "RPBE": [12.5, 12.5, 12.5], "range": [1.1, 0.9, 0.7], "range_without_RPBE": [0.8, 0.7, 0.5]}}, "backward": {"rev-vdW-DF2_zero_point_change_to_the_top_eV": -0.01, "rev-vdW-DF2_prefactor_over_the_top_at_300_°C_per_s": "6.0e+12", "log10_rate_constant_per_s": {"rev-vdW-DF2": [-6.2, -2.8, -0.5], "r²SCAN+rVV10": [-7.5, -4.0, -1.5], "optB88-vdW": [-6.3, -3.0, -0.6], "RPBE": [-6.8, -3.4, -0.9], "range": [1.3, 1.2, 1.0], "range_without_RPBE": [1.3, 1.2, 1.0]}}}, "in_rev-vdW-DF2": {"apart": {"BHBr*": "B to 3 Mo; H to 1 Mo; Br to 2 Mo", "BH*": "B to 4 Mo; H to 1 Mo", "Br*": "Br to 2 Mo"}, "along_the_path": {"before": {"eV_against_the_top_on_the_structures_mesh": -0.07, "parting_B1–Br3_Å": 2.02, "bonded": "B to 4 Mo; H to 1 Mo; Br to 1 Mo"}, "top": {"eV_against_the_top_on_the_structures_mesh": 0.0, "parting_B1–Br3_Å": 2.25, "bonded": "B to 4 Mo; H to 1 Mo; Br to 2 Mo"}, "after": {"eV_against_the_top_on_the_structures_mesh": -0.9, "parting_B1–Br3_Å": 3.69, "bonded": "B to 4 Mo; H to 1 Mo; Br to 3 Mo"}}, "at_the_top": {"bonds_to_the_slab_Å": {"B1–Mo(s)": [2.14, 2.18, 2.54, 2.65], "H2–Mo(s)": [2.15], "Br3–Mo(s)": [2.76, 2.91]}, "own_bonds_Å": {"B1–H2": 1.24, "B1–Br3": 2.25}, "bader_charge_e": -0.87, "bader_charges_e": {"B1": 0.1, "H2": -0.54, "Br3": -0.43}, "work_function_eV": {"clean": 4.45, "with_it": 4.4}, "d_band_centre_of_the_bonded_atoms_when_clean_eV": -0.18, "largest_move_of_a_slab_atom_Å": 0.14, "wavenumbers_cm-1": "82i 46 112 157 399 448 492 776 2239", "structure_Å": "B1 0.00 0.00 1.02; H2 0.89 0.03 1.89; Br3 -1.91 0.81 1.90; Mo(s) -1.35 0.01 -0.69; Mo(s) 0.65 -1.78 -0.67; Mo(s) -0.38 2.43 0.02; Mo(s) 1.80 0.59 0.03"}}, "run_times": ["a search for a fragment's poses with the learned potential PET-MAD (69 atoms): 146 s on 16 vCPUs (AMD EPYC).", "a search for a step's saddles with the learned potential PET-MAD (69 atoms): 514 s on 16 vCPUs (AMD EPYC).", "rev-vdW-DF2 search for a saddle and its ends in our DFT code, with the learned potential PET-MAD choosing the steps, 2 runs (69 atoms): 439 to 999 s each on 16 vCPUs (AMD EPYC, Intel Xeon).", "rev-vdW-DF2 relaxation of a slab in our DFT code (66 atoms): 29 s on 16 vCPUs (AMD EPYC).", "rev-vdW-DF2 single point on a slab in our DFT code, with a search for lower electronic states, 3 runs (66 to 69 atoms): 15 to 270 s each on 16 vCPUs (AMD EPYC).", "r²SCAN+rVV10 single point on a slab in our DFT code, with a search for lower electronic states, 2 runs (66 to 69 atoms): 109 to 374 s each on 16 vCPUs (AMD EPYC, Intel Xeon).", "optB88-vdW single point on a slab in our DFT code, with a search for lower electronic states, 2 runs (66 to 69 atoms): 31 to 68 s each on 16 vCPUs (AMD EPYC).", "RPBE single point on a slab in our DFT code, with a search for lower electronic states, 2 runs (66 to 69 atoms): 29 to 48 s each on 16 vCPUs (AMD EPYC).", "searches for saddles and their ends with a learned potential, and not DFT (69 atoms): 21 s on one shared H100.", "rev-vdW-DF2 force constants of an adsorbate by finite differences in our DFT code (69 atoms): 918 s on 16 vCPUs (Intel Xeon)."]}